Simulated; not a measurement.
{"series": "Hyperfine couplings: added H atoms in amorphous Ga–Zn oxide (Ga:Zn = 1:1)", "what_changes": "the site", "about": "These values are gathered from the members' own records, and the series may have further members that aren't given here. A pair of members is compared in the methods that have both. The methods disagree on it if two put it in opposite orders, each by more than any stated margin, and it's otherwise too close to tell if one is within that margin. Signs are counted likewise. A percentage is null where the mean size is within the margin. Agreement between methods doesn't show that they're right.", "quantities": [{"quantity": "the standard deviation of the whole ESR pattern at charge 0 (with a neutral H atom or a hole on O), in mT", "methods_and_checks": ["Plane-wave PAW DFT in VASP 6.6.1, with the potentials In_d, Ga_d_GW, Zn, O and H, at 450 eV, in a periodic amorphous cell of about 72 metal atoms, made self-consistent at the one k-point (¼, ¼, ¼). Each run begins with a rough one in PBEsol, which in a charged cell gives a BRMIX warning, as it starts from neutral atoms. Every run is a single point at a structure that r²SCAN relaxed in our DFT code, in a cell that a learned potential had quenched. A defect's structure is a minimum from a search about one site. It needn't be the lowest there, nor its charge the stable one. The cell has one defect for about 100 O, and a uniform background cancels any charge. Its O are matched to the perfect film's by the least movement, which also names any vacant site, and a distance from the defect is from the nearest of that site and its H. r²SCAN and LAK are meta-GGAs, and HSE06 is a screened hybrid. A hyperfine coupling, as ESR or ENDOR sees it, is between the cell's one unpaired electron and a nucleus, with the atoms at rest, scalar relativity and no spin–orbit coupling. It has an isotropic (Fermi contact) part and a dipolar one, and its principal values include both. The core's polarisation is included for O, and left out for the metals. The nuclear g-factors are 5.586 for ¹H, −0.758 for ¹⁷O, 1.231 for ¹¹⁵In, 1.344 for ⁶⁹Ga and 0.350 for ⁶⁷Zn, from PySCF's table. An atom's spin is that within its own sphere, so the atoms' spins add up to less than one, and H's small sphere holds only about 37% of a neutral H atom's. The spread is the share of the atoms over which the spin lies, by the participation ratio of their spins' sizes. The pattern's standard deviation is that in field of all the ESR lines together, resolved splittings included, from the couplings of all the cell's In, Ga and H, taken as those isotopes, over all directions, at a g of 2 and in a much greater field. It isn't one line's width, and where one nucleus gives most of it, ESR may see separate lines. In, Ga and Zn count as bonded to O within 2.65, 2.35 and 2.5 Å, and to H within 2.45, 2.2 and 2.25, and H to O within 1.3. Such a form is almost never the stable one, and many sites have none. Of about 2,100, 99% lay over the mean of the two neighbouring charges in HSE06, and a neutral H atom by 1.7 to 3.2 eV. In eight small radicals in r²SCAN, each element's largest principal values were on average within 3% of those of PySCF with all electrons. In another, whose spin lies in a p orbital of O, r²SCAN's isotropic part there was 50% too large, and HSE06's 4%. At a Zn with spin in its d shell, the core's term that is left out can exceed the isotropic coupling. In six defects' cells in r²SCAN, four k-points moved the largest isotropic coupling by at most 3%, though in three the gap closed, so a larger cell, which wasn't tried, might not hold the electron so. LAK's and HSE06's values are at r²SCAN's structure, and would differ at their own. No second code has repeated a film. Against the largest principal values at ten nuclei, of interstitial Zn in ZnSe, H in CaF₂, muonium in MgO and the radicals ZnH, GaO and InO, HSE06's median miss was 5%, with eight within 30%, which passes our bars of 15% and three quarters. r²SCAN's was 5%, and LAK's 6%. But the only Ga and In among them, in GaO and InO, were 46 and 68% too small in HSE06, 30 and 44% in r²SCAN, and 10 and 12% in LAK. We found no measured coupling of a vacancy, or in a film."], "members": [{"member": "cell 1, site 118"}, {"member": "cell 2, site 102", "r²SCAN": 19.4, "LAK": 19.4, "HSE06": 20.4}, {"member": "cell 3, site 128", "note": "Its form relaxes to another structure in HSE06."}, {"member": "cell 3, site 89", "note": "Its form relaxes to another structure in HSE06."}, {"member": "cell 5, site 85", "note": "Its form relaxes to another structure in HSE06, and ionises."}, {"member": "cell 6, site 87", "note": "Its form relaxes to another structure in HSE06, and ionises."}, {"member": "cell 6, site 89"}, {"member": "cell 7, site 82", "note": "Its form relaxes to another structure in HSE06, and ionises."}]}, {"quantity": "¹H's isotropic coupling at an H that isn't a hydroxyl's at charge 0 (with a neutral H atom or a hole on O), in MHz", "methods_and_checks": ["Plane-wave PAW DFT in VASP 6.6.1, with the potentials In_d, Ga_d_GW, Zn, O and H, at 450 eV, in a periodic amorphous cell of about 72 metal atoms, made self-consistent at the one k-point (¼, ¼, ¼). Each run begins with a rough one in PBEsol, which in a charged cell gives a BRMIX warning, as it starts from neutral atoms. Every run is a single point at a structure that r²SCAN relaxed in our DFT code, in a cell that a learned potential had quenched. A defect's structure is a minimum from a search about one site. It needn't be the lowest there, nor its charge the stable one. The cell has one defect for about 100 O, and a uniform background cancels any charge. Its O are matched to the perfect film's by the least movement, which also names any vacant site, and a distance from the defect is from the nearest of that site and its H. r²SCAN and LAK are meta-GGAs, and HSE06 is a screened hybrid. A hyperfine coupling, as ESR or ENDOR sees it, is between the cell's one unpaired electron and a nucleus, with the atoms at rest, scalar relativity and no spin–orbit coupling. It has an isotropic (Fermi contact) part and a dipolar one, and its principal values include both. The core's polarisation is included for O, and left out for the metals. The nuclear g-factors are 5.586 for ¹H, −0.758 for ¹⁷O, 1.231 for ¹¹⁵In, 1.344 for ⁶⁹Ga and 0.350 for ⁶⁷Zn, from PySCF's table. An atom's spin is that within its own sphere, so the atoms' spins add up to less than one, and H's small sphere holds only about 37% of a neutral H atom's. The spread is the share of the atoms over which the spin lies, by the participation ratio of their spins' sizes. The pattern's standard deviation is that in field of all the ESR lines together, resolved splittings included, from the couplings of all the cell's In, Ga and H, taken as those isotopes, over all directions, at a g of 2 and in a much greater field. It isn't one line's width, and where one nucleus gives most of it, ESR may see separate lines. In, Ga and Zn count as bonded to O within 2.65, 2.35 and 2.5 Å, and to H within 2.45, 2.2 and 2.25, and H to O within 1.3. Such a form is almost never the stable one, and many sites have none. Of about 2,100, 99% lay over the mean of the two neighbouring charges in HSE06, and a neutral H atom by 1.7 to 3.2 eV. In eight small radicals in r²SCAN, each element's largest principal values were on average within 3% of those of PySCF with all electrons. In another, whose spin lies in a p orbital of O, r²SCAN's isotropic part there was 50% too large, and HSE06's 4%. At a Zn with spin in its d shell, the core's term that is left out can exceed the isotropic coupling. In six defects' cells in r²SCAN, four k-points moved the largest isotropic coupling by at most 3%, though in three the gap closed, so a larger cell, which wasn't tried, might not hold the electron so. LAK's and HSE06's values are at r²SCAN's structure, and would differ at their own. No second code has repeated a film. Against the largest principal values at ten nuclei, of interstitial Zn in ZnSe, H in CaF₂, muonium in MgO and the radicals ZnH, GaO and InO, HSE06's median miss was 5%, with eight within 30%, which passes our bars of 15% and three quarters. r²SCAN's was 5%, and LAK's 6%. But the only Ga and In among them, in GaO and InO, were 46 and 68% too small in HSE06, 30 and 44% in r²SCAN, and 10 and 12% in LAK. We found no measured coupling of a vacancy, or in a film."], "members": [{"r²SCAN": 1079.0, "LAK": 1082.0, "HSE06": 1135.0}, {"note": "Its form relaxes to another structure in HSE06."}, {"note": "Its form relaxes to another structure in HSE06."}, {"note": "Its form relaxes to another structure in HSE06, and ionises."}, {"note": "Its form relaxes to another structure in HSE06, and ionises."}, {"note": "Its form relaxes to another structure in HSE06, and ionises."}]}, {"quantity": "⁶⁷Zn's isotropic coupling at the metal with the most spin at charge 0 (with a neutral H atom or a hole on O), in MHz", "methods_and_checks": ["Plane-wave PAW DFT in VASP 6.6.1, with the potentials In_d, Ga_d_GW, Zn, O and H, at 450 eV, in a periodic amorphous cell of about 72 metal atoms, made self-consistent at the one k-point (¼, ¼, ¼). Each run begins with a rough one in PBEsol, which in a charged cell gives a BRMIX warning, as it starts from neutral atoms. Every run is a single point at a structure that r²SCAN relaxed in our DFT code, in a cell that a learned potential had quenched. A defect's structure is a minimum from a search about one site. It needn't be the lowest there, nor its charge the stable one. The cell has one defect for about 100 O, and a uniform background cancels any charge. Its O are matched to the perfect film's by the least movement, which also names any vacant site, and a distance from the defect is from the nearest of that site and its H. r²SCAN and LAK are meta-GGAs, and HSE06 is a screened hybrid. A hyperfine coupling, as ESR or ENDOR sees it, is between the cell's one unpaired electron and a nucleus, with the atoms at rest, scalar relativity and no spin–orbit coupling. It has an isotropic (Fermi contact) part and a dipolar one, and its principal values include both. The core's polarisation is included for O, and left out for the metals. The nuclear g-factors are 5.586 for ¹H, −0.758 for ¹⁷O, 1.231 for ¹¹⁵In, 1.344 for ⁶⁹Ga and 0.350 for ⁶⁷Zn, from PySCF's table. An atom's spin is that within its own sphere, so the atoms' spins add up to less than one, and H's small sphere holds only about 37% of a neutral H atom's. The spread is the share of the atoms over which the spin lies, by the participation ratio of their spins' sizes. The pattern's standard deviation is that in field of all the ESR lines together, resolved splittings included, from the couplings of all the cell's In, Ga and H, taken as those isotopes, over all directions, at a g of 2 and in a much greater field. It isn't one line's width, and where one nucleus gives most of it, ESR may see separate lines. In, Ga and Zn count as bonded to O within 2.65, 2.35 and 2.5 Å, and to H within 2.45, 2.2 and 2.25, and H to O within 1.3. Such a form is almost never the stable one, and many sites have none. Of about 2,100, 99% lay over the mean of the two neighbouring charges in HSE06, and a neutral H atom by 1.7 to 3.2 eV. In eight small radicals in r²SCAN, each element's largest principal values were on average within 3% of those of PySCF with all electrons. In another, whose spin lies in a p orbital of O, r²SCAN's isotropic part there was 50% too large, and HSE06's 4%. At a Zn with spin in its d shell, the core's term that is left out can exceed the isotropic coupling. In six defects' cells in r²SCAN, four k-points moved the largest isotropic coupling by at most 3%, though in three the gap closed, so a larger cell, which wasn't tried, might not hold the electron so. LAK's and HSE06's values are at r²SCAN's structure, and would differ at their own. No second code has repeated a film. Against the largest principal values at ten nuclei, of interstitial Zn in ZnSe, H in CaF₂, muonium in MgO and the radicals ZnH, GaO and InO, HSE06's median miss was 5%, with eight within 30%, which passes our bars of 15% and three quarters. r²SCAN's was 5%, and LAK's 6%. But the only Ga and In among them, in GaO and InO, were 46 and 68% too small in HSE06, 30 and 44% in r²SCAN, and 10 and 12% in LAK. We found no measured coupling of a vacancy, or in a film."], "members": [{"r²SCAN": -51.0, "LAK": -57.0, "HSE06": -46.0}, {"member": "cell 2, site 102, Zn 64 (4 O and 1 H)", "r²SCAN": -8.0, "LAK": -13.0, "HSE06": 1.0}, {"note": "Its form relaxes to another structure in HSE06.", "r²SCAN": -38.0, "LAK": -40.0, "HSE06": -40.0}, {"member": "cell 3, site 89, Zn 36 (4 O and 1 H)", "note": "Its form relaxes to another structure in HSE06.", "r²SCAN": -41.0, "LAK": -42.0, "HSE06": -43.0}, {"member": "cell 5, site 85, Zn 54 (4 O and 1 H)", "note": "Its form relaxes to another structure in HSE06, and ionises.", "r²SCAN": -39.0, "LAK": -40.0, "HSE06": -37.0}, {"member": "cell 6, site 87, Zn 49 (3 O and 1 H)", "note": "Its form relaxes to another structure in HSE06, and ionises.", "r²SCAN": 31.0, "LAK": 29.0, "HSE06": 37.0}, {"member": "cell 6, site 89, Zn 45 (4 O and 1 H)", "r²SCAN": -6.0, "LAK": -8.0, "HSE06": -9.0}, {"member": "cell 7, site 82, Zn 52 (5 O and 1 H)", "note": "Its form relaxes to another structure in HSE06, and ionises.", "r²SCAN": -36.0, "LAK": -38.0, "HSE06": -40.0}], "agreement": {"margin": 10.0, "all methods": {"on_each_member's_sign": {"agree": 6, "disagree": 0, "too_close_to_tell": 2}, "on_each_pair's_order": {"agree": 17, "disagree": 0, "too_close_to_tell": 11}}, "LAK against r²SCAN": {"on_each_member's_sign": {"agree": 6, "disagree": 0, "too_close_to_tell": 2}, "on_each_pair's_order": {"agree": 20, "disagree": 0, "too_close_to_tell": 8}, "mean_difference": -2.62, "mean_absolute_difference_as_percent_of_the_mean_size": 8.4, "mean_absolute_difference_in_changes_between_members_as_percent_of_their_mean_size": 6.5}, "HSE06 against r²SCAN": {"on_each_member's_sign": {"agree": 6, "disagree": 0, "too_close_to_tell": 2}, "on_each_pair's_order": {"agree": 17, "disagree": 0, "too_close_to_tell": 11}, "mean_difference": 1.38, "mean_absolute_difference_in_changes_between_members_as_percent_of_their_mean_size": 19.1}}}]}